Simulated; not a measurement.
{"formula": "KOH", "space_group": "P2_1/c", "property": "relaxed structure and ground state", "method": {"name": "LDA", "program": "dft", "in_general": "The crystal is relaxed with density functional theory in a plane-wave PAW code, using LDA, the local density approximation, with spin. DFT starts from a learned potential's guess (PET-MAD or PET-OMat) where that lies near the starting structure, and from the starting structure too where the guess goes far. A few collinear magnetic orders are tried wherever a moment survives, and the relaxation keeps the starting symmetry unless such an order lowers it. All this is at 0 K, for perfectly ordered crystals, without zero-point energy, spin–orbit coupling, a Hubbard U or long-range dispersion forces.", "caveats": ["Its PAW files were made for PBE, and in tests two programs' LDA formation energies typically differed by 0.01 eV per atom, and by 0.02 in oxides.", "When hot, KOH is cubic, with its OH ions oriented at random. This is an ordered monoclinic form."]}, "structure": {"cell": {"a": 5.308, "b": 3.85, "c": 7.657, "beta": 111.18}, "sites": [["K", "4e", 0.2217, 0.2488, 0.4304], ["O", "4e", 0.3057, 0.7324, 0.2017], ["H", "4e", 0.4501, 0.5838, 0.7374]], "relaxed_in": "LDA", "starting_structure": "a measured one, of the deuterated compound, from the Crystallography Open Database", "before_relaxation": {"space_group": "P2_1/c", "cell": {"a": 5.903, "b": 3.942, "c": 7.922, "beta": 113.95}, "sites": [["K", "4e", 0.205, 0.243, 0.441], ["O", "4e", 0.266, 0.736, 0.211], ["H", "4e", 0.431, 0.639, 0.737]]}}, "values": {"volume_Å3_per_atom": 12.16, "density_g_per_cm3": 2.55, "formation_energy_eV_per_atom": -1.589, "band_gap_eV": 4.11, "least_direct_gap_eV": 4.13, "magnetic_order": "none"}, "measured": ["Measured at an unlisted temperature: a = 5.903 Å, b = 3.942 Å, c = 7.922 Å and β = 113.95° (Mach et al., Zeitschrift für anorganische und allgemeine Chemie 553, 187, 1987; COD 1538672). That crystal had deuterium in place of hydrogen. The relaxed volume is 13.4% smaller. In the measured cell, the relaxed fractional coordinates put every atom within 0.28 Å of its measured place."], "notes_on_the_results": {"notes": ["Relaxed KOH: space group P2_1/c, 12 atoms in the primitive cell, 12.16 Å³ per atom, 2.55 g/cm³", "Neighbours: K has 7 O at 2.61 to 3.03 Å. O has 1 H at 1.01 Å and 7 K at 2.61 to 3.03 Å. H has 1 O at 1.01 Å, and faces 1 O at 1.72 Å (O–H···O 180°). The shortest K–K distance is 3.36 Å.", "The strongest bonds, judged by their lengths, form a three-dimensional network, which would be layers without the K–O bonds of 3.02 Å or more.", "DFT ends in this structure both from the starting structure and from a learned potential's guess.", "Formation energy: −1.589 eV per atom, from bcc K (space group Im-3m), O₂ molecules and H₂ molecules.", "Magnetism: no moments survive from a start with parallel spins.", "Band gap (LDA): 4.11 eV, indirect, from the zone-boundary point k = (0.5, 0, 0) to Γ. The least direct gap is 4.13 eV, at Γ. Here k is in the reciprocal axes of the conventional cell."]}, "run_times": {"this_calculation": ["LDA single point, 3 runs (12 atoms): from 9 s (270 k-points) to 10 s (50 k-points, spin-polarised) on 4 vCPUs (Intel Xeon), summing to 29 s.", "LDA relaxation, 3 runs (12 atoms): from 4 s (36 k-points, 2 steps) to 17 s (60 k-points, 9 steps) on 4 vCPUs, summing to 33 s.", "LDA single point with band energies, 2 runs (12 atoms, 72 k-points): 4 s (bands at 10 k-points) and 11 s (bands at 129 k-points) on 4 vCPUs (Intel Xeon).", "Together these used 5.1 vCPU-minutes."]}}